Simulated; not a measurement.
{"formula": "CaSc2S4", "space_group": "Pnma", "property": "lattice thermal conductivity", "of": {"temperature_K": 600}, "method": {"name": "the phonons' Boltzmann equation with three-phonon, four-phonon and isotope scattering, and wave-like tunnelling between branches, on forces from r²SCAN", "program": "The DFT code, phono3py 4.13 and FourPhonon 1.3, with our own scripts for the force constants", "known_error": "In our test of r²SCAN near 300 K on 7 crystals with such strongly damped phonons, it was typically a factor of 1.4 from the measured value, and mostly too low."}, "notes": ["The conductivity is a mean over directions, for the perfect lattice as it is at 0 K, whether or not that survives to this temperature.", "The force constants were fitted to the forces in 50 randomly displaced supercells, with Born charges found by perturbation theory with r²SCAN.", "The strongest bonds set the cubic forces' share, which says little of a loosely held atom.", "The carriers' medians are weighted by the heat that each mode carries, and that of the free path needn't be the product of the other two. These medians follow whichever modes still carry the heat, so more scattering can raise them.", "The carriers' speed along a direction is only its part that way, and the figures that name no direction are of the mean.", "Branches are counted from the lowest at each wavevector.", "The phonons' mesh has 195 wavevectors, and a listed mode's share of the heat is that of all its equivalent wavevectors together. The modes nearest Γ also stand for the longer waves that the mesh misses, so their shares, and those of the lowest frequencies, depend on the mesh. The four-phonon rates are sampled at random, so the lifetime and share of a mode that is scattered mostly that way can be far off.", "Tunnelling between branches is in the conductivity, and is left out of the shares of the heat and of the medians.", "The grains' walls are taken to scatter every phonon. The values by axis within one grain have the bulk crystal's tunnelling.", "An element's sites are numbered in the order in which the structure lists them.", "Wavevectors q are in the reciprocal axes of the conventional cell.", "The remaining notes are on the crystal's structure and ground state.", "The gap in r²SCAN is typically 20 to 30% too narrow, by our tests."], "caution": "Some of these results are doubtful; see the notes after them.", "structure": {"cell": {"a": 11.541, "b": 3.735, "c": 13.491}, "sites": [["Ca", "4c", 0.2399, 0.25, 0.1668], ["Sc", "4c", 0.0574, 0.25, 0.3879], ["Sc", "4c", 0.0857, 0.25, 0.9033], ["S", "4c", 0.0916, 0.25, 0.5748], ["S", "4c", 0.298, 0.25, 0.831], ["S", "4c", 0.3747, 0.25, 0.533], ["S", "4c", 0.4668, 0.25, 0.285]], "relaxed_in": "r²SCAN", "starting_structure": "a measured one from the Crystallography Open Database"}, "values": {"conductivity_W_per_m_K": 1.8, "conductivity_by_axis_W_per_m_K": {"a": 1.2, "b": 2.7, "c": 1.6}, "isotopically_pure_conductivity_W_per_m_K": 1.8, "conductivity_in_100_nm_grains_W_per_m_K": 1.6, "conductivity_by_axis_within_one_100_nm_grain_W_per_m_K": {"a": 1.1, "b": 2.4, "c": 1.4}, "frequency_below_which_heat_is_carried_in_100_nm_grains_cm-1": {"50%": 82, "90%": 237}, "percent_of_heat_by_the_lowest_three_branches_in_100_nm_grains": 40, "lattice_thermal_diffusivity_mm2_per_s": 0.93, "isochoric_heat_capacity_MJ_per_m3_K": 1.95, "heat_carriers": {"median_free_path_nm": 6.3, "median_speed_km_per_s": 3.2, "median_lifetime_ps": 1.9, "percent_of_heat_capacity_that_carries_half_the_heat": 1.1}, "heat_carriers_along_the_best_direction": {"median_speed_km_per_s": 2.3, "median_lifetime_ps": 1.3, "percent_of_heat_capacity_that_carries_half_the_heat": 1.6}, "heat_carriers_along_the_worst_direction": {"median_speed_km_per_s": 2.1, "median_lifetime_ps": 2.7, "percent_of_heat_capacity_that_carries_half_the_heat": 0.41}, "frequency_below_which_heat_is_carried_cm-1": {"50%": 72, "90%": 223}, "percent_of_heat_by_frequency_cm-1": {"0 to 50": 32, "50 to 100": 32, "100 to 150": 14, "150 to 200": 10, "200 to 250": 5, "250 to 300": 3, "over 300": 4}, "percent_of_heat_by_branch": {"1": 12, "2": 21, "3": 14, "4": 6, "5": 6, "6": 4, "7 to 84": 39}, "modes_that_carry_the_most_heat": [{"branch": 3, "at": "q = (0, 1/13, 0)", "equivalent_wavevectors": 2, "frequency_cm-1": 49, "speed_km_per_s": 7.0, "lifetime_ps": 12, "percent_of_heat": 6.0}, {"branch": 2, "at": "q = (1/5, 1/13, 1/3)", "equivalent_wavevectors": 8, "frequency_cm-1": 48, "speed_km_per_s": 3.8, "lifetime_ps": 7.0, "percent_of_heat": 3.3}, {"branch": 2, "at": "q = (0, 1/13, 1/3)", "equivalent_wavevectors": 4, "frequency_cm-1": 44, "speed_km_per_s": 3.9, "lifetime_ps": 11, "percent_of_heat": 3.2}, {"branch": 5, "at": "q = (1/5, 0, 1/3)", "equivalent_wavevectors": 4, "frequency_cm-1": 66, "speed_km_per_s": 6.4, "lifetime_ps": 3.5, "percent_of_heat": 2.9}, {"branch": 4, "at": "q = (0, 0, 1/3)", "equivalent_wavevectors": 2, "frequency_cm-1": 57, "speed_km_per_s": 6.6, "lifetime_ps": 4.9, "percent_of_heat": 2.8}, {"branch": 3, "at": "q = (1/5, 1/13, 0)", "equivalent_wavevectors": 4, "frequency_cm-1": 58, "speed_km_per_s": 6.3, "lifetime_ps": 3.9, "percent_of_heat": 2.6}, {"branch": 3, "at": "q = (1/5, 0, 0)", "equivalent_wavevectors": 2, "frequency_cm-1": 36, "speed_km_per_s": 6.0, "lifetime_ps": 8.2, "percent_of_heat": 2.4}, {"branch": 6, "at": "q = (1/5, 1/13, 1/3)", "equivalent_wavevectors": 8, "frequency_cm-1": 80, "speed_km_per_s": 5.8, "lifetime_ps": 1.9, "percent_of_heat": 2.2}], "heat_capacity_weighted_anharmonic_linewidth_percent_of_frequency": 4.0, "that_linewidth_without_four_phonon_scattering_percent": 2.6, "cubic_forces_at_classical_thermal_displacements_percent_of_harmonic": 24, "four_phonon_percent_of_heat_carrying_phonons_scattering": 21, "tunnelling_percent_of_conductivity": 29}, "ground_state": {"method": "r²SCAN", "program": "dft", "energy_above_hull_meV_per_atom": 0, "magnetic_order": "none"}, "notes_on_the_results": {"notes": ["The conductivity would be 26% higher without four-phonon scattering, and unchanged in the relaxation-time approximation.", "Our own correction for the longest sound waves, which phono3py's mesh samples poorly, gives 11% of the conductivity.", "Tunnelling isn't calculated again for the mean values without four-phonon scattering, with one isotope of each element and in grains, but is held at 0.52 W/(m K).", "By the fitted force constants, the lowest optical mode at Γ is 65 cm⁻¹, moving the atoms mostly along c, with 55% of its kinetic energy on S (23% on S4 and 16% on S1) and 37% on Sc (19% on Sc1 and 18% on Sc2); and the lowest mode of the waves that double the cell, at q = (0, 0, 1/2), is 41 cm⁻¹, moving the atoms mostly along a, with 49% of its kinetic energy on S (14% on S4 and 12% on S1), 36% on Sc (18% on Sc1 and 17% on Sc2) and 15% on Ca.", "At 600 K its phonons are strongly damped. Heat then also shifts their frequencies, which is left out, and can change the value by a third or more.", "A separate calculation of its harmonic spectrum, by frozen waves, found no imaginary mode at its own wavevectors."]}, "run_times": {"this_property": ["Drawing of randomly displaced supercells: 2 s on 4 vCPUs (Intel Xeon).", "r²SCAN single point, 54 runs: from 18 s (84 atoms, 5 k-points) to 86 s (140 atoms, 2×2×2 k-mesh) on 16 vCPUs (AMD EPYC), summing to 38 min.", "r²SCAN DFPT permittivity and Born charges with their ground state (28 atoms, 24 k-points, further k-points of its own for the field's response): 79 s on 16 vCPUs (AMD EPYC).", "phono3py and FourPhonon, phonon Boltzmann transport with three-phonon scattering and randomly sampled four-phonon processes, after a fit of force constants to given forces (28 atoms, 195 three-phonon q-points): 6.4 min on 16 vCPUs (Intel Xeon).", "Together these used 12 vCPU-hours."]}}